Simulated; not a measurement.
{"formula": "MgB2O(OH)6", "space_group": "P4_2/n", "property": "effective masses", "method": {"name": "r²SCAN without spin–orbit coupling or phonons, as the bare bands' conductivity masses, averaged over each edge's carriers at 300 K", "program": "The DFT code and BoltzTraP2 26.3.1", "known_error": "We have no test on bands as narrow as its holes', whose masses depend strongly on the functional, and whose real carriers often hop as small polarons, while in our tests the electrons' masses of 12 semiconductors were 8% off HSE06's."}, "notes": ["A carrier's mass is the harmonic mean over directions.", "The distance to the next band is the least at one k-point, among the states within 0.1 eV of the edge.", "A density-of-states mass gives the effective density of states at 300 K, and can lie under the conductivity mass where a band isn't parabolic.", "The remaining notes are on the crystal's structure and ground state.", "A measured crystal that otherwise matches it is reported with a distortion to a lower symmetry, which the calculated one lacks.", "The gap in r²SCAN is typically 20 to 30% too narrow, by our tests."], "values": {"electron_mass_mₑ": 0.55, "electron_density_of_states_mass_mₑ": 0.54, "effective_density_of_conduction_states_at_300_K_per_cm3": 9.9e+18, "conduction_bottom_at": "Γ", "distance_to_the_next_conduction_band_eV": 1.69, "hole_mass_mₑ": 8.3, "hole_masses_by_direction_mₑ": {"in the ab plane": 6.6, "along c": 18}, "hole_density_of_states_mass_mₑ": 7.3, "effective_density_of_valence_states_at_300_K_per_cm3": 5e+20, "valence_top_at": "A", "distance_to_the_next_valence_band_eV": 0.0}, "structure": {"origin_choice": 2, "cell": {"a": 7.59, "c": 8.16}, "sites": [["Mg", "4c", 0, 0, 0], ["H", "8g", 0.0569, 0.1209, 0.295], ["H", "8g", 0.1131, 0.1521, 0.5607], ["H", "8g", 0.115, 0.7132, 0.098], ["B", "8g", 0.1302, 0.6372, 0.8568], ["O", "4e", 0.75, 0.25, 0.2325], ["O", "8g", 0.0125, 0.4093, 0.2587], ["O", "8g", 0.0149, 0.2315, 0.5822], ["O", "8g", 0.0444, 0.7311, 0.9982]], "relaxed_in": "r²SCAN", "starting_structure": "a measured one from the Crystallography Open Database"}, "ground_state": {"method": "r²SCAN", "program": "dft", "energy_above_hull_meV_per_atom": 0, "magnetic_order": "none"}, "notes_on_the_results": {"notes": ["The remaining notes are on the crystal's structure and ground state.", "The crystal's relaxation began in space group P4_2 with 64 atoms in the primitive cell, and ended within 0.03 Å of the higher symmetry of space group P4_2/n."]}, "run_times": {"this_property": ["r²SCAN single point with band energies, 5 runs (64 atoms, 3×3×3 k-mesh): from 10 s (bands at 22 k-points) to 59 s (bands at 320 k-points) on 16 vCPUs (AMD EPYC), summing to 3.1 min.", "BoltzTraP2, band interpolation and Boltzmann transport (64 atoms, 8 bands, 385 irreducible k-points): 3 s on 4 vCPUs (AMD EPYC).", "Together these used 50 vCPU-minutes."]}}